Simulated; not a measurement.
{"formula": "CaTi(PO4)2", "space_group": "C2/c", "property": "dielectric response", "method": {"name": "r²SCAN perturbation theory, at 0 K", "program": "dft", "known_error": "In our tests against measurements, in r²SCAN, electronic permittivities under 5, in transition metals' compounds, were typically 10% off (4 crystals), and static ones under 20 were 4% off (85, mostly measured at room temperature)."}, "notes": ["The indices and the reflectance, at normal incidence, hold well below the gap and above the vibrations, and the polarisability is by Clausius and Mossotti's relation. A single permittivity is a mean over directions, and the single index and the reflectance follow from the mean electronic permittivity. The principal indices are listed lowest first, and the birefringence is their spread.", "Tensors have x along a and y in the plane of a and b, and a Born tensor is that of the atom at its site's listed position, with a row for each direction of the field. An element's sites are numbered in the structure's order.", "The listed frequencies are harmonic, at Γ and transverse, with each degenerate set given once. Stability away from Γ wasn't calculated.", "The remaining notes are on the crystal's structure and ground state.", "In a wide-gap oxide of Ti, V, Nb, Ta, Mo or W, the gap in r²SCAN is typically 0 to 15% below the measured edge of absorption, by our tests."], "structure": {"cell": {"a": 15.896, "b": 5.19, "c": 7.981, "beta": 117.79}, "sites": [["Ca", "4e", 0, 0.6664, 0.25], ["Ti", "4c", 0.25, 0.25, 0], ["P", "8f", 0.1371, 0.2339, 0.2511], ["O", "8f", 0.0405, 0.2819, 0.0874], ["O", "8f", 0.1385, 0.0269, 0.8477], ["O", "8f", 0.16, 0.4576, 0.3968], ["O", "8f", 0.2181, 0.2265, 0.1979]], "relaxed_in": "r²SCAN", "starting_structure": "a guess, made by putting other elements into another crystal's structure, and relaxing or resizing it with learned potentials"}, "values": {"static_permittivity": 13.2, "electronic_permittivity": 3.44, "ionic_permittivity": 9.77, "refractive_index": 1.85, "principal_refractive_indices": [1.791, 1.865, 1.904], "birefringence": 0.113, "reflectance_below_the_gap": 0.09, "electronic_polarisability_Å3_per_formula_unit": 15.6, "static_permittivity_tensor": [[10.3, 0, -1.3], [0, 14.7, 0], [-1.3, 0, 14.6]], "electronic_permittivity_tensor": [[3.37, 0, -0.2], [0, 3.48, 0], [-0.2, 0, 3.46]], "born_charges_e": [{"site": "Ca", "mean": 2.56, "tensor": [[2.96, 0, 0.44], [0, 2.16, 0], [0.12, 0, 2.55]]}, {"site": "Ti", "mean": 5.4, "tensor": [[4.7, 0.04, -1.77], [0.01, 5.54, 0.34], [0.19, -0.5, 5.95]]}, {"site": "P", "mean": 4.26, "tensor": [[4.04, -0.15, 0.11], [0, 4.72, 0.17], [-1.29, -0.16, 4.02]]}, {"site": "O1", "mean": -1.74, "tensor": [[-1.79, 0.3, -0.52], [0.17, -1.4, 0.01], [-0.13, 0.13, -2.04]]}, {"site": "O2", "mean": -2.15, "tensor": [[-1.56, 0.05, -0.26], [-0.26, -3.02, -1.17], [-0.31, -1.06, -1.86]]}, {"site": "O3", "mean": -2.16, "tensor": [[-1.49, -0.11, -0.18], [-0.48, -3.01, -1.23], [-0.32, -1.18, -1.98]]}, {"site": "O4", "mean": -2.19, "tensor": [[-3.03, -0.06, 1.52], [0, -1.15, -0.01], [1.89, 0.12, -2.39]]}], "infrared_active_frequencies_cm-1": [106, 126, 126, 139, 154, 162, 184, 187, 220, 232, 237, 261, 284, 296, 298, 303, 360, 410, 425, 460, 477, 485, 518, 532, 582, 582, 650, 697, 915, 916, 944, 967, 1001, 1009, 1125, 1134], "permittivity_that_each_adds": [0.03, 0.6, 0.42, 0.38, 0.08, 0.14, 0.1, 1.07, 0.91, 0.12, 0.1, 0.04, 0.3, 1.14, 1.57, 0.77, 0.07, 0.13, 0.12, 0.31, 0.05, 0.03, 0.16, 0.0, 0.0, 0.01, 0.1, 0.0, 0.11, 0.38, 0.18, 0.03, 0.0, 0.18, 0.13, 0.01], "other_optical_frequencies_cm-1": [94, 108, 142, 162, 178, 181, 200, 207, 224, 256, 265, 286, 311, 321, 372, 415, 418, 439, 465, 539, 551, 569, 577, 636, 650, 936, 936, 960, 993, 1042, 1146, 1172, 1204], "highest_polar_longitudinal_frequency_cm-1": 1208}, "ground_state": {"method": "r²SCAN", "program": "dft", "energy_above_hull_meV_per_atom": 5, "magnetic_order": "none"}, "notes_on_the_results": {"notes": ["Of the 9.77 that the ions add to the mean permittivity, 1.57 comes from the vibration at 298 cm⁻¹ (kinetic energy 61% Ti and 26% O), 1.14 from that at 296 cm⁻¹ (53% O and 42% Ti) and 1.07 from that at 187 cm⁻¹ (46% O, 36% Ca and 12% Ti). The lowest vibration that adds 0.1 or more is at 126 cm⁻¹ (80% Ca and 10% O), and adds 0.60. The polar vibrations' mean frequency, weighted by what each adds and taken over inverse squares, is 221 cm⁻¹.", "The lowest optical vibration's kinetic energy is 48% Ca and 47% O, and the highest one's 58% O and 42% P.", "The structure's symmetry forbids piezoelectricity."]}, "run_times": {"this_property": ["r²SCAN DFPT Γ-point phonons, permittivity and Born charges with their ground state (24 atoms, 36 k-points, further k-points of its own for the field's response): 46 s on 16 vCPUs (Intel Xeon)."]}}